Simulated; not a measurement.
{"formula": "YTa3N6", "space_group": "P2_1/m", "property": "Seebeck coefficient against doping and temperature", "of": {"carriers": "electrons"}, "method": {"name": "Boltzmann equation at a constant relaxation time, on HSE06's bands with spin–orbit coupling, as our own script fitted them to its levels and r²SCAN's", "program": "The DFT code and BoltzTraP2 26.3.1", "known_error": "In our tests on 16 doped crystals with gaps under 1 eV in r²SCAN, it missed 66 measured coefficients by 20 μV/K in the median, and nine in ten by under 70. Our checks add no k-points between the lines that a note describes, so a value can occasionally be off by several times what they show, above all where many bands cross near an edge, as in a supercell."}, "notes": ["Each mass is that of one parabolic band with as many electrons and the same conductivity or Seebeck coefficient.", "The values without an axis are for grains of all orientations side by side. In so low a symmetry the axes are the conductivity's principal ones, which are found anew at each doping and temperature.", "While one sign of carrier conducts, the coefficient depends on how the relaxation time changes with energy, and not on its length. The second set of values has scattering in proportion to the density of states, which in doped crystals missed measurements by more, nearly always falling short, and sometimes had the wrong sign.", "The highest power factor is sought among the dopings of 10¹⁷ to 10²¹ per cm³ that give the coefficient the carriers' own sign, and leave the Fermi level within 0.5 eV of the gap.", "Doping only moves the Fermi level in the static crystal's bands, which is crude at 10²¹ per cm³. Phonon drag and polarons are left out, and whether the crystal can be so doped or so heated isn't calculated."], "values": {"net_doping_per_cm3": [1e+18, 1e+19, 1e+20, 1e+21], "seebeck_coefficient_microvolt_per_K": {"300 K": [-468, -272, -99, -18], "600 K": [-550, -352, -165, -35], "900 K": [-596, -400, -208, -51]}, "seebeck_coefficient_with_scattering_by_density_of_states_microvolt_per_K": {"300 K": [-433, -238, -67, -13], "600 K": [-506, -309, -122, -25], "900 K": [-552, -356, -165, -34]}, "seebeck_coefficient_by_axis_microvolt_per_K": {"best conducting": {"300 K": [-468, -272, -100, -20], "600 K": [-553, -356, -170, -40], "900 K": [-603, -406, -215, -59]}, "second": {"300 K": [-464, -268, -94, -17], "600 K": [-541, -344, -156, -30], "900 K": [-587, -390, -199, -43]}, "third": {"300 K": [-494, -296, -113, -3], "600 K": [-570, -371, -175, -6], "900 K": [-600, -406, -205, -14]}}, "conductivity_over_relaxation_time_1e18_per_ohm_m_s": {"300 K": [0.049, 0.49, 4.6, 29], "600 K": [0.045, 0.45, 4.2, 28], "900 K": [0.041, 0.4, 3.9, 27]}, "conductivity_over_relaxation_time_by_axis_1e18_per_ohm_m_s": {"best conducting": {"300 K": [0.077, 0.77, 7.3, 52], "600 K": [0.072, 0.72, 6.8, 51], "900 K": [0.067, 0.66, 6.4, 50]}, "second": {"300 K": [0.061, 0.6, 5.5, 31], "600 K": [0.053, 0.53, 4.9, 30], "900 K": [0.046, 0.46, 4.3, 28]}, "third": {"300 K": [0.0086, 0.088, 1.0, 4.1], "600 K": [0.0096, 0.096, 0.97, 4.1], "900 K": [0.0093, 0.092, 0.9, 4.0]}}, "undoped_seebeck_coefficient_microvolt_per_K": {"600 K": -176, "900 K": -185}, "undoped_seebeck_coefficient_with_scattering_by_density_of_states_microvolt_per_K": {"600 K": -278, "900 K": -374}, "undoped_seebeck_coefficient_by_axis_microvolt_per_K": {"best conducting": {"600 K": -354, "900 K": -314}, "second": {"600 K": -242, "900 K": -241}, "third": {"600 K": 546, "900 K": 364}}, "undoped_conductivity_over_relaxation_time_1e18_per_ohm_m_s": {"600 K": 1.8e-05, "900 K": 0.0022}, "undoped_conductivity_over_relaxation_time_by_axis_1e18_per_ohm_m_s": {"best conducting": {"600 K": 2.6e-05, "900 K": 0.0032}, "second": {"600 K": 2e-05, "900 K": 0.0023}, "third": {"600 K": 8.3e-06, "900 K": 0.00099}}, "undoped_carriers_of_each_sign_per_cm3": {"600 K": 230000000000000.0, "900 K": 3.3e+16}, "fermi_level_above_the_conduction_band_bottom_eV": {"300 K": [-0.08, -0.02, 0.08, 0.39], "600 K": [-0.21, -0.09, 0.06, 0.39], "900 K": [-0.37, -0.18, 0.02, 0.38]}, "conductivity_mass_in_electron_masses": {"300 K": [0.58, 0.58, 0.61, 0.97], "600 K": [0.63, 0.63, 0.67, 1.0], "900 K": [0.69, 0.7, 0.73, 1.0]}, "seebeck_mass_in_electron_masses": {"300 K": [0.82, 0.81, 0.76, 0.6], "600 K": [0.77, 0.77, 0.76, 0.58], "900 K": [0.75, 0.75, 0.74, 0.58]}, "highest_power_factor_over_relaxation_time_1e10_W_per_m_K2_s": {"300 K": 5.0, "600 K": 12, "900 K": 18}, "doping_at_that_power_factor_per_cm3": {"300 K": 4e+19, "600 K": 1e+20, "900 K": 2e+20}, "seebeck_coefficient_at_that_power_factor_microvolt_per_K": {"300 K": -152, "600 K": -156, "900 K": -164}, "gap_of_these_bands_eV": 1.29}, "structure": {"cell": {"a": 8.531, "b": 3.151, "c": 8.862, "beta": 107.64}, "sites": [["Y", "2e", 0.0761, 0.25, 0.1959], ["Ta", "2e", 0.1641, 0.25, 0.5853], ["Ta", "2e", 0.4849, 0.25, 0.3273], ["Ta", "2e", 0.6807, 0.25, 0.0098], ["N", "2e", 0.1389, 0.25, 0.9496], ["N", "2e", 0.3866, 0.25, 0.5332], ["N", "2e", 0.4719, 0.25, 0.0956], ["N", "2e", 0.6928, 0.25, 0.767], ["N", "2e", 0.7542, 0.25, 0.2732], ["N", "2e", 0.9259, 0.25, 0.5918]], "relaxed_in": "r²SCAN", "starting_structure": "a calculated one from the Alexandria database"}, "ground_state": {"method": "r²SCAN", "program": "dft", "energy_above_hull_meV_per_atom": 58, "magnetic_order": "none"}, "notes_on_the_results": {"notes": ["The bands are r²SCAN's, corrected by a fit to HSE06's own levels at 38 k-points. Near the edges the fit misses a point that is left out of it by about 8 meV, on average.", "The bands have a gap of 1.29 eV, against a gap of 0.82 eV in r²SCAN with spin–orbit coupling.", "Within 0.3 eV of their bottom, the conduction bands have minima at Γ (one valley).", "The sums count the calculated bands' states within 1.2 eV of the band edges, with BoltzTraP2's limit on the Fermi function's argument (fd._FD_XMAX) set to 60. For the second set, our script finds the mean squared velocity at each energy in bins of 0.005 meV, on up to eight randomly shifted k-meshes.", "BoltzTraP2 interpolated the bands from 533 k-points that symmetry leaves distinct, and misses further points near the edges by about 1 meV. The crystal's lattice planes lie up to 8.4 Å apart, so each k-point near a band edge was put on a line of 12 across the zone, at right angles to those planes. As a check, the sums were repeated with lines of half as many, and with a Fourier series that is smoother from one line to the next, each time with other random shifts. That changes the given tables of Seebeck coefficients and conductivities by 2% or less, with a coefficient's size taken as at least 86 μV/K and at most 500.", "The undoped values hang on the gap, and the coefficient above all on the assumption that electrons and holes have the same relaxation time. At 600 and 900 K they hold only for a perfect crystal, since a real one's defects can outnumber so few carriers. At 300 K so few carriers cross the gap that they aren't given.", "The remaining notes are on the crystal's structure and ground state.", "At its size, the gap in r²SCAN is typically 20 to 40% too narrow, by our tests, and can be under half the real one."]}, "run_times": {"this_property": ["r²SCAN+SOC single point with band energies, 7 runs (20 atoms, 84 k-points): from 14 s (bands at 8 k-points) to 42 s (bands at 80 k-points) on 16 vCPUs, summing to 3.2 min.", "Gaussian-process model of a hybrid's correction to the bands, 3 runs: 1 to 2 s each on 4 vCPUs, summing to 5 s.", "HSE06+SOC single point with band energies, 3 runs (20 atoms, 18 k-points, light settings): from 48 s (bands at 9 k-points) to 87 s (bands at 12 k-points) on 16 vCPUs (AMD EPYC), summing to 3.4 min.", "r²SCAN+SOC single point with band energies, 4 runs (20 atoms, 84 k-points): from 83 s to 1.9 min (both of those: bands at 87 k-points) on 16 vCPUs (Intel Xeon), summing to 6.3 min.", "BoltzTraP2, band interpolation and Boltzmann transport, 3 runs (20 atoms, 11 bands): from 18 s to 18 s (both of those: 533 irreducible k-points) on 4 vCPUs (AMD EPYC), summing to 54 s.", "BoltzTraP2, band interpolation and search for valleys (20 atoms, 11 bands, 192 irreducible k-points): 3 s on 4 vCPUs (AMD EPYC).", "Together these used 3.5 vCPU-hours."]}}